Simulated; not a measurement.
{"material": "A free film of polar orthorhombic (Pca2₁) Hf0.5Zr0.5O2 with (100) faces, 6 layers of cations thick, at its crystal's own lattice, with 1 × (HF taken up) on each face of the cell", "series": ["A free film of polar orthorhombic (Pca2₁) Hf0.5Zr0.5O2 with (100) faces, 6 layers of cations thick, at its crystal's own lattice, with both faces ended alike. What changes is the ending.", "A free film of a compound in the phase polar orthorhombic (Pca2₁) with (100) faces, 6 layers of cations thick, at its crystal's own lattice, with 1 × (HF taken up) on each face of the cell. What changes is the compound.", "A free film of Hf0.5Zr0.5O2 with faces that come from the fluorite cube's {100}, 6 layers of cations thick, at its crystal's own lattice, with 1 × (HF taken up) on each face of the cell. What changes is the phase and its face.", "A free film of polar orthorhombic (Pca2₁) Hf0.5Zr0.5O2 with (100) faces, 6 layers of cations thick, at its crystal's own lattice, with n × (HF taken up) on each face of the cell. What changes is the number n."], "method": "Plane-wave PAW DFT in VASP 6.6.1, with static nuclei and a 600 eV cutoff, on a neutral periodic film of Zr6Hf6O24F2H2 with 14 Å of vacuum and a dipole correction. It was cut from the crystal's r²SCAN+rVV10 structure (indexed on a cell of 5.248, 5.039 and 5.061 Å at 90.0°, 90.2° and 90.0°), with a face of 5.039 × 5.061 Å at 90.0°. Hf and Zr fill alternate planes, which cross the film. Energies are on a 2×2 k-mesh that is shifted off Γ. Levels are on a 2×2 one with Γ, which can miss a band's edge, and so are HSE06's energies, as differences from r²SCAN+rVV10's. One-shot HSE06 is HSE06's energy and levels on r²SCAN+rVV10's orbitals, without self-consistency. There is no vibrational energy, substrate or electrode. The learned potential PET-MAD, with an electrostatic term of ours, relaxed 846 arrangements of a face on 1 cut of the crystal, with the inside held, and then 42 whole films. With its steps, r²SCAN+rVV10 relaxed 3 structures, and this is the lowest that keeps the phase. The others ended +0.06 and +0.10 eV from it. No larger cell was searched, and no other phase unless the film fell into it. Every atom was free, with no symmetry. The other functionals' values are single points on that structure and on its crystal's. By our own marks, a film keeps its phase if at most a twentieth of its middle layers' bonds break, as few are new, and as vectors they lie within 0.35 Å of the crystal's on average. A bond that moves by over 1.2 Å counts as broken.", "known_errors": ["We have no measured energy for this sort of ending.", "The crystals' ionisation energies in HSE06, one-shot or self-consistent, against 9 from photoemission on oxides and GaN: 7% off on average (our mark is 10%), and 3 are too large in size; the changes between them are 71% off (mark 50%), and 24 of 27 go the right way. This missed our marks.", "A search with twice the effort, from another seed, found a lower form, by over 0.02 J/m², in 3 of 34 films with an ending or moved ions that keep their phase. The largest gain was 0.09 J/m², or 8% of their mean surface energy.", "The records give the forms so found, but a film with no such start may have missed as much.", "With hydrogen on the faces, the levels depend on which of several nearly tied arrangements is lowest. In 33 of our first 94 watered films with several forms, those within 0.1 eV of each other differed by over 0.5 eV in the vacuum's step, and by up to 1.9 eV, or 30% of an ionisation energy.", "In PBEsol, Quantum ESPRESSO's energies for each area differ from VASP's by 1.1% on average, in 82 of our bare films.", "On average over the 306 of our bare Hf0.5Zr0.5O2 films that had both, one-shot HSE06 differs from self-consistent HSE06 by 0.2% in the energy for each area, +0.05 eV (+0.6%) in the ionisation energy and +0.13 eV (+2.4%) in the gap."], "doubts": ["Some of these results are doubtful; see the notes after them."], "thickness_at_the_crystal's_density_nm": 1.57, "r²SCAN+rVV10_phase": "Of the 42 bonds that its middle has as cut, it has broken 0, and it has made 0 new. As vectors they lie 0.04 Å from the crystal's. The coordination there is 6.7. So it keeps its phase.", "energies": {"about": "The film's energy over that of its crystal and the gases, for the area of its two faces, so it's their mean. The cell takes up 2 HF, as free molecules at 0 K.", "surface_energy_J_per_m2": {"r²SCAN+rVV10": 0.262, "r²SCAN": 0.088, "PBEsol": 0.089, "LDA": 0.071, "one-shot HSE06": 0.087, "HSE06": 0.084, "spread_as_percent_of_the_main_value": 73}, "the_compound's_usual_phase": "monoclinic (P2₁/c)", "the_film's_energy_over_that_phase's_crystal_and_the_gases_meV_per_cation": {"r²SCAN+rVV10": 108.1, "r²SCAN": 77.9, "PBEsol": 78.8, "LDA": 62.0, "one-shot HSE06": 89.1, "HSE06": 88.7}, "its_own_crystal's_part_of_that_meV_per_cation": {"r²SCAN+rVV10": 38.7, "r²SCAN": 54.6, "PBEsol": 55.2, "LDA": 43.3, "one-shot HSE06": 66.1, "HSE06": 66.5}, "coverage": "3.92 × (HF taken up) per nm²", "energy_of_the_change_from_the_bare_film_eV": {"for": "each (HF taken up)", "r²SCAN+rVV10": -2.566, "r²SCAN": -2.41, "PBEsol": -2.316, "LDA": -2.788, "one-shot HSE06": -2.172, "HSE06": -2.173, "methods_agree_on_the_sign": "yes"}}, "r²SCAN+rVV10_stress": {"about": "The film's stress beyond its crystal's, as the mean of its two faces. It's positive where a face would shrink, and x is along the cell's first axis.", "surface_stress_N_per_m": {"xx": 0.13, "yy": -0.01, "xy": -2.11}}, "r²SCAN+rVV10_polarisation": {"the_crystal's_bound_charge_by_formal_charges": "0.04 e on each face of the cell (3 μC/cm²), positive on the top", "cations'_mean_shift_against_the_anions_along_x_y_and_the_normal_A": {"in_the_crystal": [0.0, -0.288, 0.015], "in_the_film's_middle": [0.002, -0.279, 0.006]}, "about_that_shift": "The film's is the crystal's, plus the mean change in each middle cation's offset from the centre of the 8 anions that are its nearest in the unstrained crystal.", "that_shift_in_the_middle_along_the_crystal's_as_percent_of_it": 97}, "levels_eV": {"the_top's_vacuum_over_the_bottom's": {"r²SCAN+rVV10": -0.22, "r²SCAN": -0.22, "PBEsol": -0.2, "LDA": -0.19, "HSE06": -0.22}, "about_the_edges": "Against the vacuum beside each face. The film's own edges are its last filled and first empty levels, wherever in the film they lie. The crystal's edges are those of the bulk, placed by the mean potential at the middle layers' cations, so they leave out surface states and confinement.", "the_film's_own_edges": {"r²SCAN+rVV10": {"top": {"ionisation_energy": 7.78, "electron_affinity": 3.35}, "bottom": {"ionisation_energy": 8.0, "electron_affinity": 3.57}, "gap": 4.44}, "one-shot HSE06": {"top": {"ionisation_energy": 8.58, "electron_affinity": 2.88}, "bottom": {"ionisation_energy": 8.8, "electron_affinity": 3.09}, "gap": 5.7}, "HSE06": {"top": {"ionisation_energy": 8.57, "electron_affinity": 2.98}, "bottom": {"ionisation_energy": 8.8, "electron_affinity": 3.2}, "gap": 5.59}}, "the_crystal's_edges": {"r²SCAN+rVV10": {"top": {"ionisation_energy": 7.91, "electron_affinity": 3.42}, "bottom": {"ionisation_energy": 8.12, "electron_affinity": 3.64}, "gap": 4.49}, "one-shot HSE06": {"top": {"ionisation_energy": 8.66, "electron_affinity": 2.95}, "bottom": {"ionisation_energy": 8.87, "electron_affinity": 3.17}, "gap": 5.71}, "HSE06": {"top": {"ionisation_energy": 8.68, "electron_affinity": 3.06}, "bottom": {"ionisation_energy": 8.9, "electron_affinity": 3.28}, "gap": 5.62}}, "change_in_the_crystal's_ionisation_energy_from_the_bare_film_as_the_faces'_mean": {"r²SCAN+rVV10": 0.14, "one-shot HSE06": 0.13, "HSE06": 0.16, "methods_agree_on_the_sign": "yes"}}, "r²SCAN+rVV10_structure": {"about": "Coordinations are Hoppe's effective ones, with their weighted bond lengths. An anion's charge is Bader's, with its hydrogens'. A face's anions are those down to 1.2 Å under its outer layer of cations.", "space_group_within_0.05_A": "P1", "its_cut_leaves_two_like_faces": true, "the_crystal": {"coordination": 6.8, "bond_A": 2.139, "bader_charge_e": 2.67, "anions": ["4 O on 3 cations at 2.11 Å, -1.33 e", "4 O on 4 cations at 2.18 Å, -1.34 e"]}, "layers_of_cations_from_the_top": {"coordination": [6.2, 6.6, 6.7, 6.7, 6.6, 6.1], "bond_A": [2.105, 2.134, 2.137, 2.137, 2.133, 2.102], "bader_charge_e": [2.67, 2.67, 2.67, 2.67, 2.67, 2.67]}, "spacings_between_them_A": [2.634, 2.632, 2.631, 2.633, 2.633], "their_changes_from_the_crystal's_percent": [0.4, 0.3, 0.3, 0.3, 0.3], "each_face's_anions_and_any_foreign_ones_inside": {"top": ["1 F on 2 cations at 2.11 Å, -0.75 e", "1 O on 2 cations at 1.99 Å, -1.23 e", "1 O on 3 cations at 2.14 Å, -1.34 e", "1 OH on 2 cations at 2.16 Å, -0.68 e"], "bottom": ["1 F on 2 cations at 2.11 Å, -0.75 e", "1 O on 2 cations at 1.99 Å, -1.22 e", "1 O on 3 cations at 2.13 Å, -1.34 e", "1 OH on 2 cations at 2.16 Å, -0.68 e"]}, "cell_A": [[5.039, 0.0, 0.0], [0.0, 5.061, 0.0], [0.0, 0.0, 29.5]], "fractional_positions": {"F": "0.5653 0.4247 0.7635; 0.5678 0.9463 0.2365", "H": "0.1915 0.6834 0.7628; 0.1890 0.2046 0.2373", "O": "0.4386 0.9240 0.7579; 0.0580 0.5555 0.7518; 0.9263 0.0776 0.7044; 0.4577 0.4788 0.6806; 0.4690 0.9825 0.6721; 0.9325 0.5788 0.6591; 0.0679 0.0849 0.6104; 0.5415 0.4703 0.5927; 0.5378 0.9747 0.5849; 0.0722 0.5809 0.5681; 0.9355 0.0849 0.5202; 0.4629 0.4731 0.5040; 0.4631 0.9768 0.4964; 0.9301 0.5832 0.4784; 0.0664 0.0869 0.4304; 0.5367 0.4756 0.4155; 0.5404 0.9788 0.4076; 0.0723 0.5876 0.3883; 0.9357 0.0910 0.3399; 0.4711 0.4869 0.3282; 0.4578 0.9903 0.3195; 0.9230 0.5871 0.2943; 0.0535 0.0782 0.2479; 0.4427 0.4405 0.2420", "Hf": "0.2765 0.2225 0.7254; 0.7378 0.2300 0.6395; 0.2707 0.2226 0.5501; 0.7324 0.2256 0.4610; 0.2684 0.2285 0.3719; 0.7115 0.2395 0.2800", "Zr": "0.7110 0.7293 0.7206; 0.2650 0.7220 0.6280; 0.7352 0.7244 0.5389; 0.2675 0.7259 0.4497; 0.7407 0.7383 0.3603; 0.2742 0.7343 0.2737"}}, "notes_on_the_results": {"doubts": ["The bare film that its change counts from is only metastable, 0.04 J/m² over one that has left the phase, in r²SCAN+rVV10."]}, "run_times": ["a crystal's r²SCAN+rVV10 relaxation in VASP, with steps from PET-MAD, 2 runs (12 atoms): 255 to 281 s each on 16 vCPUs (AMD EPYC, Intel Xeon).", "a search of the faces with the learned potential PET-MAD, 5 runs (36 to 40 atoms): 199 to 308 s each on 16 vCPUs (AMD EPYC, Intel Xeon).", "a film's r²SCAN+rVV10 relaxation in VASP, with steps from PET-MAD, 5 runs (36 to 40 atoms): 484 to 776 s each on 16 vCPUs (AMD EPYC, Intel Xeon).", "relaxations with the learned potential PET-MAD, 3 runs (36 to 40 atoms): 28 to 48 s each on 8 vCPUs (AMD EPYC, Intel Xeon).", "a film's single points in VASP, in r²SCAN+rVV10, r²SCAN, PBEsol and the LDA, with Bader's charges by critic2, 2 runs (36 to 40 atoms): 488 to 892 s each on 16 vCPUs (AMD EPYC).", "a film's one-shot HSE06 single point in VASP, after one in r²SCAN+rVV10, 2 runs (36 to 40 atoms): 352 to 435 s each on 16 vCPUs (AMD EPYC).", "a film's HSE06 single point in VASP, after one in r²SCAN+rVV10, 2 runs (36 to 40 atoms): 1,780 to 2,595 s each on 32 vCPUs (AMD EPYC).", "a crystal's single points in VASP, in r²SCAN+rVV10, r²SCAN, PBEsol and the LDA, with Bader's charges by critic2 (12 atoms): 170 s on 8 vCPUs (AMD EPYC).", "a crystal's one-shot HSE06 single point in VASP, after one in r²SCAN+rVV10, 3 runs (12 atoms): 130 to 210 s each on 8 vCPUs (AMD EPYC).", "a crystal's HSE06 single point in VASP, after one in r²SCAN+rVV10 (12 atoms): 836 s on 16 vCPUs (AMD EPYC).", "a crystal's single points in VASP, in r²SCAN+rVV10, r²SCAN, PBEsol and the LDA, with Bader's charges by critic2, 2 runs (12 atoms): 169 to 322 s each on 16 vCPUs (AMD EPYC).", "a crystal's HSE06 single point in VASP, after one in r²SCAN+rVV10, 2 runs (12 atoms): 929 to 1,161 s each on 32 vCPUs (AMD EPYC).", "a molecule's r²SCAN+rVV10 relaxation in VASP, and its single points in the other functionals (2 atoms): 496 s on 16 vCPUs (AMD EPYC)."]}